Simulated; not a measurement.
{"formula": "VFeNi14", "space_group": "P4/mmm", "property": "magnetocrystalline anisotropy and orbital moments", "method": {"name": "r²SCAN with spin–orbit coupling, in the projected form, by second variation, summed by tetrahedra", "program": "dft", "known_error": "On 20 ferromagnetic metals in our tests, given their measured structures and orders, it had the measured easy direction for 16 and the anisotropy constant within a factor of two for 10, but another order can reverse its sign. r²SCAN has no unique form for spins that can tilt. On 60 random magnets with small cells, in the DFT code but with smearing, older PAW data and coarser k-meshes, the spin–orbit part in its multicollinear form, which we trust less, differed from the projected form's by a median of 21%, and had the other sign for 6. In the projected form, second variation came within 10% of self-consistent runs for 56 of the 58 of those that had both."}, "notes": ["The anisotropy field is 2K/M, the magnetic hardness is √(K/μ₀M²), and the bound on the energy product is for a coercivity as large as that field.", "The anisotropy is for 0 K, and includes the dipolar energy. We haven't tested the orbital moments against measurements.", "The remaining notes are on the crystal's structure and ground state.", "r²SCAN puts the magnetic metals Cr, Fe and Co too low in energy beside many of their compounds, so one that has been made can seem unstable, most of all where that element is among its competing phases.", "r²SCAN can give a metal moments that are too large, or that the real one lacks, and can choose the wrong order."], "structure": {"cell": {"a": 4.958, "c": 6.971}, "sites": [["V", "1a", 0, 0, 0], ["Fe", "1c", 0.5, 0.5, 0], ["Ni", "1b", 0, 0, 0.5], ["Ni", "1d", 0.5, 0.5, 0.5], ["Ni", "2e", 0, 0.5, 0.5], ["Ni", "2f", 0, 0.5, 0], ["Ni", "8r", 0.2496, 0.2496, 0.2507]], "relaxed_in": "r²SCAN", "starting_structure": "a calculated one from the Alexandria database"}, "values": {"anisotropy_constant_MJ_per_m3": 0.52, "anisotropy_energy_meV_per_magnetic_atom": 0.035, "easy_axis": "c", "direction_is_clear_of_the_k_point_error": true, "anisotropy_field_T": 1.8, "magnetic_hardness_parameter": 1.09, "bound_on_the_energy_product_kJ_per_m3": 110, "spin_magnetisation_T": 0.74, "orbital_moments_μB": {"spins along c": {"V": -0.02, "Fe": 0.053, "Ni1": 0.083, "Ni2": 0.081, "Ni3": 0.043, "Ni4": 0.026, "Ni5": 0.039}, "spins along a": {"V": -0.013, "Fe": 0.05, "Ni1": 0.08, "Ni2": 0.073, "Ni3": 0.046, "Ni4": 0.028, "Ni5": 0.035}}}, "ground_state": {"method": "r²SCAN", "program": "dft", "energy_above_hull_meV_per_atom": 32, "magnetic_order": "ferrimagnetic"}, "notes_on_the_results": {"notes": ["In the calculated order, spins are opposed in all of the Ni5–V pairs at 2.47 Å and in none of the Ni4–Ni5 pairs at 2.48 Å. An element's sites are numbered as they come in the structure. The real crystal's pattern can be another.", "Spin–orbit coupling is added to the collinear state by second variation. In r²SCAN the spin moments within atomic spheres are V −0.55, Fe 3.24, Ni1 0.89, Ni2 0.74, Ni3 0.76, Ni4 0.52, Ni5 0.63 μB. The magnetic atoms are taken to be those of V, Fe, Ni1, Ni2, Ni3, Ni4 and Ni5.", "The easy axis is c. Spins at right angles to it, along a, cost 0.0348 meV per magnetic atom more, so K = 0.52 MJ/m³, to within about 0.08 from the k-points and how they are summed.", "In meV per magnetic atom, the energy along a less that along c is made of +0.0232 from spin–orbit coupling in second variation with smearing, +0.0107 from removing the smearing and +0.0009 from the dipolar fields between the atoms (without a sample's shape). Half the change in each element's spin–orbit energy is V −0.0012, Fe +0.0017, Ni +0.0223. That splits what two elements cause together equally between them, and would add up to the first part if second order were exact.", "Orbital moments are means over a site's atoms, projected on orthogonalised (Löwdin) atomic orbitals, in second variation, and positive where parallel to the atom's spin.", "The dipolar part is summed over the spin density of the run without spin–orbit coupling. It leaves out each atom's field on itself, taking an atom to be all the points that lie nearest to it.", "In its projected form, r²SCAN sees the spin density only along the direction that is being tested, so a tilt of the spins away from that direction has no exchange field.", "By the DFT code's own check, the state without spin–orbit coupling may be unstable. No lower one was sought, and it could have another anisotropy.", "The finest k-mesh has 5,832 points. The directions' energies are summed on it by tetrahedra, which have no smearing but converge more slowly with the k-mesh. The density, the spin and orbital moments and the elements' shares have a Gaussian smearing of 0.1 eV. The PAW data and the cutoff, of 561 eV, are the defaults of the DFT code."]}, "run_times": {"this_property": ["r²SCAN single point (16 atoms, 216 k-points, spin-polarised): 29 s on 8 vCPUs (Intel Xeon).", "NumPy and SciPy, dipolar sum over the spin density: 6 s on 8 vCPUs (Intel Xeon).", "r²SCAN single point with force-theorem magnetic anisotropy, continued from the converged state, 2 runs (16 atoms, 216 k-points, spin-polarised): 4.8 min (1,728-point k-mesh for the non-self-consistent bands) and 10 min (5,832-point k-mesh for the non-self-consistent bands) on 8 vCPUs (Intel Xeon).", "Together these used 2.1 vCPU-hours."]}}